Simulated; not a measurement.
{"formula": "ScRhPdPt", "space_group": "Pmmm", "property": "electric field gradients and quadrupole couplings", "method": {"name": "r²SCAN", "program": "our DFT code", "known_error": "These runs use's own PAW data, which differ from the ground state's."}, "notes": ["The gradients are for atoms at rest. Vzz is the tensor's principal value of largest size. A coupling is the size of eQVzz/h, for the isotope's tabulated quadrupole moment Q (Stone, IAEA, INDC(NDS)-0833, 2021).", "Spin–orbit coupling is left out, which can move the gradients at and beside Pt. In our tests it moved some heavy elements' by next to nothing, and Bi's in Bi₂Se₃ by over half.", "We haven't compared a gradient at Pt with measurement, so the known error doesn't cover it."], "caution": "Some of these results are doubtful; see the notes after them.", "structure": {"cell": {"a": 3.934, "b": 3.926, "c": 3.985}, "sites": [["Sc", "1a", 0, 0, 0], ["Rh", "1f", 0.5, 0.5, 0], ["Pd", "1d", 0.5, 0, 0.5], ["Pt", "1g", 0, 0.5, 0.5]], "relaxed_in": "r²SCAN", "starting_structure": "a calculated one from the Alexandria database"}, "values": {"sites": {"Sc": {"Vzz_1e21_V_per_m2": -0.62, "asymmetry": 0.53, "isotope": "45Sc", "quadrupole_coupling_size_MHz": 3.32, "highest_NQR_line_MHz": 0.691}, "Rh": {"Vzz_1e21_V_per_m2": -3.73, "asymmetry": 0.24}, "Pd": {"Vzz_1e21_V_per_m2": -4.75, "asymmetry": 0.38, "isotope": "105Pd", "quadrupole_coupling_size_MHz": 75.8, "highest_NQR_line_MHz": 22.1}, "Pt": {"Vzz_1e21_V_per_m2": -11.7, "asymmetry": 0.08, "Vzz_axis": "along a"}}}, "ground_state": {"method": "r²SCAN", "program": "our DFT code", "energy_above_hull_meV_per_atom": 42, "magnetic_order": "none"}, "notes_on_the_results": {"notes": ["By Löwdin's projections in our DFT code, Pt's d orbitals hold 8.98 electrons, and dxy + dx²−y² − (dxz + dyz)/2 − dz² is +0.05, with z along the axis of Vzz. These counts move charge from anions to cations, so they compare only between sites with like neighbours, and to about 0.03 electron. A positive imbalance makes Vzz more positive, but uneven p orbitals, which aren't counted, often outweigh it.", "The gradient at Pd and Pt is what is left of large parts that cancel. In our repeats of gradients over 0.3 × 10²¹ V/m² that passed our other checks, our DFT code's and VASP's sizes differed by over a quarter at 3 of 36 sites of Pd.", "At Sc, Rh and Pd, a coarser mesh of k-points may change the gradient by up to a quarter, or by 0.04 × 10²¹ V/m² where it is small."]}, "run_times": {"this_property": ["Our DFT code, r²SCAN single point with electric field gradients (4 atoms, 16,000 k-points): 3.4 min on 4 vCPUs (Intel Xeon).", "Our DFT code, r²SCAN single point with electric field gradients on a coarser k-mesh as a check (4 atoms, 6,300 k-points): 2.1 min on 4 vCPUs (Intel Xeon).", "Our DFT code, r²SCAN single point (4 atoms, 3,456 k-points): 48 s on 4 vCPUs (AMD EPYC).", "Together these used 25 vCPU-minutes."]}}